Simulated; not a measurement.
{"formula": "AlO(OH)", "space_group": "Pmn2_1", "property": "the elastic constants, and the bulk, shear and Young's moduli, in a hybrid", "method": {"name": "small strains in a hybrid, starting from the crystal as relaxed in r²SCAN0", "program": "dft", "run_in": "r²SCAN0", "as_run": ["The DFT code strained the relaxed crystal in r²SCAN0. Its stresses are corrected for a coarse k-mesh by runs of r²SCAN."], "in_general": "The crystal is strained slightly along each independent direction, in the hybrid that relaxed it and its own magnetic order. Each cell's atoms are relaxed on a coarse k-mesh, and r²SCAN's change of stress on a fine one corrects for that, except in a magnetic or correlated insulator, or where a strain nearly closes r²SCAN's gap. The moduli are Hill's means at 0 K. The DFT code relaxes the crystal and each strained cell's atoms, and gives the stresses. Our own scripts combine them and fit the constants."}, "notes": ["The DFT code strained the relaxed crystal in r²SCAN0. Its stresses are corrected for a coarse k-mesh by runs of r²SCAN."], "structure": {"cell": {"a": 2.812, "b": 4.209, "c": 4.684}, "sites": [["Al", "2a", 0, 0.2224, 0], ["O", "2a", 0, -0.0005, 0.3402], ["O", "2a", 0, 0.502, 0.6456], ["H", "2a", 0, 0.31, 0.5189]], "relaxed_in": "r²SCAN0", "starting_structure": "a measured one from the Crystallography Open Database"}, "values": {"bulk_modulus_in_GPa": 181, "shear_modulus_in_GPa": 153, "Young's_modulus_in_GPa": 359}, "notes_on_the_results": {"notes": ["Elastic constants in GPa (atoms relaxed under strains of about 1%, x along a and y in the plane of a and b): C₁₁ = 462, C₁₂ = 77.0, C₁₃ = 111, C₂₂ = 351, C₂₃ = 42.8, C₃₃ = 376, C₄₄ = 175, C₅₅ = 141, C₆₆ = 138.", "A polycrystal, by Hill's mean: bulk modulus 181 GPa, shear modulus 153 GPa, Young's modulus 359 GPa, Poisson's ratio 0.17.", "Held at the hybrid's lattice and not its own, and with its atoms relaxed, r²SCAN gives a bulk modulus of 189 GPa and a shear modulus of 156 GPa."]}, "run_times": {"this_calculation": ["r²SCAN relaxation in a fixed cell for the elastic constants, 7 runs (8 atoms, 320 k-points): from 13 s (7 steps) to 17 s (6 steps) on 4 vCPUs (AMD EPYC), summing to 1.7 min.", "r²SCAN0 relaxation in a fixed cell for the elastic constants, 6 runs (8 atoms, 54 k-points): from 6 s (4 steps) to 8 s (5 steps) on 16 vCPUs, summing to 38 s.", "r²SCAN single point for the elastic constants, 12 runs (8 atoms): from 3 s (54 k-points) to 6 s (320 k-points) on 4 vCPUs (AMD EPYC), summing to 52 s.", "Together these used 20 vCPU-minutes."]}}